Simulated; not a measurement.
{"material": "A monolayer of CuInP₂S₆, of CuInP₂S₆'s type", "series": ["A monolayer of CuInP₂S₆: the biaxial strain changes", "Monolayers of CuInP₂S₆'s type, with Cu, X and S: the element X changes", "Monolayers of CuInP₂S₆'s type, with Cu, In and X: the element X changes"], "method": "Plane-wave PAW DFT in VASP, with static nuclei and a dipole correction, for a free-standing layer. It's relaxed in r²SCAN+rVV10 at 600 eV and 6×6 k-points, and everything is relaxed again in each of r²SCAN, PBEsol and LDA. The polar form's lattice is relaxed. HSE06 gives single points on the r²SCAN+rVV10 structures, at 450 eV and 3×3 k-points. Levels are generalised Kohn–Sham ones, on the mesh and the lines of symmetry, or for HSE06 on its mesh and at the main method's edges and valleys. Spin–orbit coupling is left out unless it's named, and starts with spin were tried in r²SCAN+rVV10. The layer's type of structure is assumed, and it may never have been made in that form. The polar form is tested by shaking it and relaxing it again without symmetry, in one cell. A reversal is the same in every cell, on the polar form's lattice. Its path is a climbing-image elastic band without symmetry, by way of the lowest of several forms that lie midway between the polarities. Any other of those that lies under that band's top gets a band too, and the lowest top, to within 1%, is the barrier. It's tested for a lower way beside it, by its curvatures or, if it's a midway form, by a shake. HSE06's barrier is only the highest of its energies at the summits and wells of r²SCAN+rVV10's path, and not its own saddle's. Real layers switch by nuclei and moving walls, so the barrier gives no coercive field or Curie temperature. The FFT grids are set by hand, so that compared runs share them, and VASP warns wherever one is under its accurate size.", "definitions": "The cell is hexagonal, with 10 atoms. The polar shift is the height of the mobile ion (Cu or Ag) over the middle of the chalcogens' two planes. The potential's step is the electrostatic potential in the vacuum above less that below, and so is positive where the dipole points up. An electron's vacuum level is that much higher below than above. The polarisation is the dipole per area, which is ε₀ times the step. The barrier is the top of the path over the polar form, with that form's lattice held.", "known_errors": ["Against measurements, r²SCAN+rVV10's mean absolute error, as a share of their mean, is 0.4% for lattice constants (16 values; 8% in changes between like cases, with 15 of 16 the right way; mark met); 21% for polar displacements in the types of NbOI₂ and CuInP₂S₆ (8 values, mostly too low; 33% in changes between like cases, with 5 of 5 the right way; mark missed); 5% for the metals' pairing in NbOI₂'s type (3 values, mostly too high; 16% in changes between like cases, with 3 of 3 the right way; mark met); and it's right on whether one cell is polar, antipolar or centred for 17 of 17 compounds (mark met). The marks are our own, and were set beforehand. Nearly all those measurements are of bulk crystals, and some at room temperature. They don't include the lattices of SnS, SnSe, GeS or GeSe, on which the methods differ far more.", "Polarisations and barriers weren't checked against measurements. In an early sample of these monolayers, r²SCAN+rVV10's barriers differ from the RPA's by 4.6% (4 cases, mostly above, and 8% at worst). A barrier depends steeply on the lattice. Repeats with other shakes and four times the search found no lower form, and moved the relaxed barriers by up to 0.2 meV a cell in SnS, GeSe and In₂Se₃, and 2.5 meV (0.9%) in CuInP₂S₆.", "In an early sample, Quantum ESPRESSO differs from VASP by 0.1% (2 cases, mostly below, and 0.8% at worst) in the polarisation, and 3.0% (2 cases, and 47% at worst) in the barrier. Each such percentage is the sum of the differences' sizes over the sum of the values'. A later case can differ by more than the sample's worst.", "Band edges and gaps weren't checked against measurements. These methods' gaps, HSE06's included, are usually under a free layer's quasiparticle gap."], "verdict": {"r²SCAN+rVV10": "The polar form is a local minimum.", "r²SCAN": "The polar form is a local minimum.", "PBEsol": "The polar form is a local minimum.", "LDA": "The polar form is a local minimum.", "methods_agree_on_whether_it_has_a_stable_polar_form": "yes", "lower_forms": "Another form, listed below or met on the path of reversal, lies under it by at least 37 meV a cell in r²SCAN+rVV10, 48 meV a cell in r²SCAN, 22 meV a cell in PBEsol and 5 meV a cell in LDA."}, "form_relaxed_from_a_polar_start": {"r²SCAN+rVV10": {"lattice_A": [6.087], "thickness_A": 3.36, "polar_shift_A": 1.361}, "r²SCAN": {"lattice_A": [6.114], "thickness_A": 3.36, "polar_shift_A": 1.394}, "PBEsol": {"lattice_A": [6.048], "thickness_A": 3.36, "polar_shift_A": 1.371}, "LDA": {"lattice_A": [5.986], "thickness_A": 3.32, "polar_shift_A": 1.37}, "r²SCAN+rVV10_bonds_A": ["In: 3 S at 2.58, 3 S at 2.74", "Cu: 3 S at 2.21"], "polarisation_pC_per_m": {"r²SCAN+rVV10": 4.29, "r²SCAN": 4.47, "PBEsol": 3.68, "LDA": 3.52, "HSE06": 4.38}, "potential's_step_V": {"r²SCAN+rVV10": 0.485, "r²SCAN": 0.505, "PBEsol": 0.416, "LDA": 0.397, "HSE06": 0.495}, "gap_eV": {"r²SCAN+rVV10": 2.083, "r²SCAN": 2.055, "PBEsol": 1.72, "PBEsol with spin–orbit coupling": 1.7, "LDA": 1.749, "HSE06": 2.843}, "valence_and_conduction_edges_against_the_vacuum_above_eV": {"r²SCAN+rVV10": [-6.0, -3.917], "r²SCAN": [-6.008, -3.954], "PBEsol": [-5.818, -4.098], "PBEsol with spin–orbit coupling": [-5.797, -4.097], "LDA": [-5.982, -4.233], "HSE06": [-6.535, -3.692]}, "their_places": {"r²SCAN+rVV10": ["Γ", "Γ"], "PBEsol with spin–orbit coupling": ["Γ", "Γ"], "HSE06": ["K", "Γ"]}}, "other_forms'_energies_on_that_lattice_meV_per_cell": {"with no polar shift": {"r²SCAN+rVV10": 255.25, "r²SCAN": 307.36, "PBEsol": 227.6, "LDA": 214.43, "HSE06": 235.96}, "with the mobile ion in the middle plane, moved towards the other metal": {"r²SCAN+rVV10": 230.16, "r²SCAN": 266.37, "PBEsol": 197.38, "LDA": 204.14}, "with the mobile ion in the middle plane, moved towards the phosphorus": {"r²SCAN+rVV10": 252.57, "r²SCAN": 298.62, "PBEsol": "relaxes to no shift", "LDA": "relaxes to no shift"}, "antipolar, with alternate rows of cells reversed": {"r²SCAN+rVV10": -37.4, "r²SCAN": -47.7, "PBEsol": -22.2, "LDA": -4.8}}, "other_forms'_energies_on_their_own_lattices_meV_per_cell": {"with no polar shift": {"r²SCAN+rVV10": 244.12, "r²SCAN": 296.45, "PBEsol": 217.92, "LDA": 206.59}}, "reversal_with_the_lattice_held": {"barrier_meV_per_cell": {"r²SCAN+rVV10": 245.99, "r²SCAN": 286.32, "PBEsol": 217.45, "LDA": 214.43, "HSE06": 243.3}, "methods_agree_that_the_top_is_above_the_polar_form": "yes", "route": {"r²SCAN+rVV10": "By the form with the mobile ion in the middle plane, moved towards the other metal, with a top on each side of that.", "r²SCAN": "By the form with the mobile ion in the middle plane, moved towards the other metal, with a top on each side of that.", "PBEsol": "By the form with the mobile ion in the middle plane, moved towards the other metal, with a top on each side of that.", "LDA": "By the form with no polar shift, which is its top to within 0.5 meV. A band started by way of the form with the mobile ion in the middle plane, moved towards the other metal, or of any lower one that a shake of it led to, has its top at 220.1 meV."}, "r²SCAN+rVV10_path": {"note": "The second half is the first one's image.", "distance_over_all_atoms_A": [0.0, 0.27, 0.56, 0.88, 1.14, 1.38, 1.79], "energy_meV_per_cell": [0.0, 31.7, 102.3, 177.9, 223.8, 246.0, 230.2], "polar_shift_A": [1.36, 1.13, 0.87, 0.59, 0.36, 0.18, 0.0], "potential's_step_V": [0.48, 0.42, 0.34, 0.24, 0.15, 0.07, 0.0], "bonds_at_the_top_A": ["In: 1 S at 2.61, 2 S at 2.63, 1 S at 2.68, 1 S at 2.71, 1 S at 2.73", "Cu: 1 S at 2.35, 1 S at 2.46, 1 S at 2.52, 1 S at 2.57, 1 S at 2.76, 1 S at 3.11"], "largest_force_left_at_the_top_eV_per_A": 0.019}}, "other_forms_in_larger_cells": {"search": "The learned potential PET-MAD relaxed 96 shaken starts in cells of 1×1, 2×1 and 1×2, on the polar form's lattice. r²SCAN+rVV10 then roughly relaxed its lowest other forms, which can lead back to one that is listed above.", "r²SCAN+rVV10": [{"cell": "1×2", "energy_over_the_polar_form_meV_per_cell": -37.0, "space_group_within_0.1_A": "P2_1", "size_of_its_step_V": 0.0, "thickness_A": 3.66}, {"cell": "1×2", "energy_over_the_polar_form_meV_per_cell": 107.0, "space_group_within_0.1_A": "P1", "size_of_its_step_V": 0.25, "thickness_A": 3.62}]}, "r²SCAN+rVV10_structure_relaxed_from_a_polar_start": {"cell_A": [[5.2712, -3.0433, 0.0], [5.2712, 3.0433, 0.0], [0.0, 0.0, 18.0]], "fractional_positions": {"Cu": "0.3333 0.3333 0.5757", "In": "0.6667 0.6667 0.4865", "P": "0.0000 0.0000 0.5597; 0.0000 0.0000 0.4358", "S": "0.9728 0.3347 0.5934; 0.6720 0.3112 0.4068; 0.6925 0.9728 0.5934; 0.0168 0.6720 0.4068; 0.3347 0.6925 0.5934; 0.3112 0.0168 0.4068"}}, "run_times": ["a search for other forms with the learned potential PET-MAD (20 atoms): 120 s on 16 vCPUs (Intel Xeon).", "PBEsol single point in Quantum ESPRESSO, 2 runs (10 atoms): 180 to 181 s each on 16 vCPUs (AMD EPYC)."]}